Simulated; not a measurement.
{"formula": "KScCu2P2", "space_group": "P-3m1", "property": "electric field gradients and quadrupole couplings", "method": {"name": "r²SCAN", "program": "dft", "known_error": "In our tests on 74 crystals, 83 quadrupole couplings of various elements lay typically 10% from the measured ones, and within 25% four times in five, though small ones can be far off."}, "notes": ["The gradients are for atoms at rest. Vzz is the tensor's principal value of largest size. A coupling is the size of eQVzz/h, for the isotope's tabulated quadrupole moment Q (Stone, IAEA, INDC(NDS)-0833, 2021)."], "caution": "Some of these results are doubtful; see the notes after them.", "structure": {"cell": {"a": 3.927, "c": 8.455}, "sites": [["K", "1a", 0, 0, 0], ["Sc", "1b", 0, 0, 0.5], ["Cu", "2d", "1/3", "2/3", 0.2989], ["P", "2d", "1/3", "2/3", 0.697]], "relaxed_in": "r²SCAN", "starting_structure": "a calculated one from the Alexandria database"}, "values": {"sites": {"K": {"Vzz_1e21_V_per_m2": -2.67, "asymmetry": 0.0, "isotope": "39K", "quadrupole_coupling_size_MHz": 3.89, "highest_NQR_line_MHz": 1.94}, "Sc": {"Vzz_1e21_V_per_m2": 0.18, "asymmetry": 0.0, "isotope": "45Sc", "quadrupole_coupling_size_MHz": 0.948, "highest_NQR_line_MHz": 0.203}, "Cu": {"Vzz_1e21_V_per_m2": 8.59, "asymmetry": 0.0, "Vzz_axis": "along c", "isotope": "63Cu", "quadrupole_coupling_size_MHz": 45.7, "highest_NQR_line_MHz": 22.9}, "P": {"Vzz_1e21_V_per_m2": -1.35, "asymmetry": 0.0}}}, "ground_state": {"method": "r²SCAN", "program": "dft", "energy_above_hull_meV_per_atom": 0, "magnetic_order": "none"}, "notes_on_the_results": {"notes": ["By Löwdin's projections, Cu's d orbitals hold 9.73 electrons, and dxy + dx²−y² − (dxz + dyz)/2 − dz² is −0.08, with z along the axis of Vzz. These counts move charge from anions to cations, so they compare only between sites with like neighbours, and to about 0.03 electron. A positive imbalance makes Vzz more positive, but uneven p orbitals, which aren't counted, often outweigh it.", "At K, Sc and P, a coarser mesh of k-points may change the gradient by up to a quarter, or by 0.04 × 10²¹ V/m² where it is small."]}, "run_times": {"this_property": ["r²SCAN single point with electric field gradients (6 atoms, 4,320 k-points): 9 s on 16 vCPUs (Intel Xeon).", "r²SCAN single point with electric field gradients (6 atoms, 1,944 k-points): 30 s on 4 vCPUs (Intel Xeon).", "r²SCAN single point (6 atoms, 882 k-points): 28 s on 4 vCPUs (Intel Xeon).", "Together these used 6.3 vCPU-minutes."]}}